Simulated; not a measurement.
{"formula": "MgSnSiO5", "space_group": "C2/c", "property": "Mössbauer parameters", "of": {"nucleus": "119Sn"}, "method": {"name": "r²SCAN", "program": "dft", "known_error": "In our tests its isomer shifts missed 27 measured ones by 0.12 mm/s on average, and its splittings were typically a quarter off, and too large for tin(II)."}, "notes": ["The parameters are for atoms at rest. Velocities are for the γ ray of 23.87 keV. The splitting has the sign of eQVzz, for the excited level's tabulated quadrupole moment Q of −132 mb (Stone, IAEA, INDC(NDS)-0833, 2021).", "The isomer shift is against CaSnO₃ or SnO₂, from the density at the nucleus by a straight line that is fitted to the measured shifts of 27 sites. How well it ranks similar crystals hasn't been tested.", "Spin–orbit coupling is left out, which can move the gradients at and beside Sn. In our tests it moved some heavy elements' by next to nothing, and Bi's in Bi₂Se₃ by over half.", "The remaining notes are on the crystal's structure and ground state.", "The gap in r²SCAN is typically 20 to 30% too narrow, by our tests."], "structure": {"cell": {"a": 6.547, "b": 8.45, "c": 7.184, "beta": 113.54}, "sites": [["Mg", "4e", 0, 0.3377, 0.25], ["Sn", "4a", 0, 0, 0], ["Si", "4e", 0, 0.6755, 0.25], ["O", "4e", 0, 0.1038, 0.25], ["O", "8f", 0.1272, 0.2118, 0.6455], ["O", "8f", 0.1662, 0.4491, 0.9145]], "relaxed_in": "r²SCAN", "starting_structure": "a calculated one from the Alexandria database"}, "values": {"sites": {"Sn": {"isomer_shift_mm_per_s": -0.02, "quadrupole_splitting_mm_per_s": 0.98, "Vzz_1e21_V_per_m2": -11.5, "asymmetry": 0.44, "Vzz_axis": "towards a neighbouring O"}}}, "ground_state": {"method": "r²SCAN", "program": "dft", "energy_above_hull_meV_per_atom": 89, "magnetic_order": "none"}, "notes_on_the_results": {"notes": ["By Löwdin's projections, Sn's valence shell holds 0.79 s and 1.47 p electrons, of which the p orbital along the axis of Vzz holds 0.50 electrons, and the two across it 0.48 each on average. These counts move charge from anions to cations, so they compare only between sites with like neighbours, and to about 0.03 electron. In our tests an imbalance of under 0.2 electron followed the gradient poorly. In a few test crystals an s electron was worth about +3.6 mm/s of shift, and a p electron −0.4."]}, "run_times": {"this_property": ["r²SCAN single point with electric field gradients (16 atoms, 245 k-points): 4 s on 16 vCPUs (AMD EPYC).", "r²SCAN single point (16 atoms, 245 k-points): 9 s on 16 vCPUs (AMD EPYC).", "Together these used 3.5 vCPU-minutes."]}}